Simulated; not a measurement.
{"formula": "Ba2TaWO6", "space_group": "Fm-3m", "property": "electric field gradients and quadrupole couplings", "method": {"name": "r²SCAN+U (U = 3 eV on W)", "program": "dft", "known_error": "In our tests on 74 crystals, none a known magnet or with a U, 83 quadrupole couplings lay typically 10% from the measured ones, but small ones can be far off, and in four salts with nearly degenerate d orbitals Fe's Mössbauer splittings were mostly 1.6 to 3 times too large."}, "notes": ["The gradients are for atoms at rest. Vzz is the tensor's principal value of largest size. A coupling is the size of eQVzz/h, for the isotope's tabulated quadrupole moment Q (Stone, IAEA, INDC(NDS)-0833, 2021).", "Spin–orbit coupling is left out, which can move the gradients at and beside Ta and W. In our tests it moved some heavy elements' by next to nothing, and Bi's in Bi₂Se₃ by over half.", "We haven't compared a gradient at W with measurement, so the known error doesn't cover it.", "The gradients are those of the magnetic state, whose order, uneven filling of the orbitals or slight distortion can give a site a gradient or an asymmetry that the structure's symmetry forbids. Where it makes a site's atoms differ, the largest is given. An NQR line leaves out the hyperfine field of that order, which would split it.", "The remaining notes are on the crystal's structure and ground state.", "The gap in r²SCAN+U may be too narrow, but a U on Mo or W can also open a gap in a crystal that is really a metal.", "The magnetic orders were compared without spin–orbit coupling, which is strong on W, and can change which is lowest.", "r²SCAN+U can choose the wrong magnetic order, or give one to a crystal that really has none."], "caution": "The crystal's structure or ground state is in some doubt; see the notes after the results.", "values": {"sites": {"Ba": {"Vzz_1e21_V_per_m2": -0.017, "asymmetry": 0.0, "isotope": "137Ba", "quadrupole_coupling_size_MHz": 0.097, "highest_NQR_line_MHz": 0.048}, "Ta": {"Vzz_1e21_V_per_m2": -0.2, "asymmetry": 0.0, "isotope": "181Ta", "quadrupole_coupling_size_MHz": 15.6, "highest_NQR_line_MHz": 3.34}, "W": {"Vzz_1e21_V_per_m2": -0.43, "asymmetry": 0.0}, "O": {"Vzz_1e21_V_per_m2": 3.53, "asymmetry": 0.09, "Vzz_axis": "along ⟨100⟩ (along its bonds to Ta and W)", "isotope": "17O", "quadrupole_coupling_size_MHz": 2.19, "highest_NQR_line_MHz": 0.655}}}, "structure": {"cell": {"a": 8.229}, "sites": [["Ba", "8c", 0.25, 0.25, 0.25], ["Ta", "4a", 0, 0, 0], ["W", "4b", 0.5, 0.5, 0.5], ["O", "24e", 0.2424, 0, 0]], "relaxed_in": "r²SCAN+U (U = 3 eV on W)", "starting_structure": "a calculated one from the Alexandria database"}, "ground_state": {"method": "r²SCAN+U", "program": "dft", "energy_above_hull_meV_per_atom": 33, "magnetic_order": "antiferromagnetic"}, "notes_on_the_results": {"notes": ["Among the atoms of O, Vzz lies along 3 different directions.", "By Löwdin's projections, O's p orbital along the axis of Vzz holds 1.61 electrons, and the two across it 1.69 each on average. These counts move charge from anions to cations, so they compare only between sites with like neighbours, and to about 0.03 electron. In our tests an imbalance of under 0.2 electron followed the gradient poorly.", "The remaining notes are on the crystal's structure and ground state.", "The lowest calculated mixture of competing phases rests on the fitted energy of W, with which that metal's compounds are usually off by 0.1 eV for each of its atoms, and seldom by over 0.3. Alloys and other metal-rich compounds of W are left out in r²SCAN+U, and one of them might lower the mixture."]}, "run_times": {"this_property": ["r²SCAN+U single point with electric field gradients (20 atoms, 150 k-points, spin-polarised): 18 s on 16 vCPUs (AMD EPYC).", "r²SCAN+U single point (20 atoms, 150 k-points, spin-polarised): 20 s on 16 vCPUs (AMD EPYC).", "Together these used 10 vCPU-minutes."]}}